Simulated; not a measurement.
{"formula": "AgSbSO2F6", "space_group": "P2_1/c", "property": "electric field gradients and quadrupole couplings", "method": {"name": "r²SCAN", "program": "dft", "known_error": "In our tests on 74 crystals, 83 quadrupole couplings of various elements lay typically 10% from the measured ones, and within 25% four times in five, though small ones can be far off."}, "notes": ["The gradients are for atoms at rest. Vzz is the tensor's principal value of largest size. A coupling is the size of eQVzz/h, for the isotope's tabulated quadrupole moment Q (Stone, IAEA, INDC(NDS)-0833, 2021). A site's number counts its element's sites in the structure's order.", "Spin–orbit coupling is left out, which can move the gradients at and beside Sb. In our tests it moved some heavy elements' by next to nothing, and Bi's in Bi₂Se₃ by over half.", "The remaining notes are on the crystal's structure and ground state.", "r²SCAN puts Cu's and Ag's filled d levels too high, so such a compound's gap is typically 1 to 2 eV too narrow, and can close.", "With spin–orbit coupling a gap in r²SCAN is usually too narrow, so it needn't be nearer the real one than the gap without."], "caution": "The crystal's structure or ground state is in some doubt; see the notes after the results.", "values": {"sites": {"Ag": {"Vzz_1e21_V_per_m2": 1.77, "asymmetry": 0.49}, "Sb": {"Vzz_1e21_V_per_m2": -0.83, "asymmetry": 0.28, "Vzz_axis": "at 18° to its shortest bond (to F)", "isotope": "121Sb", "quadrupole_coupling_size_MHz": 10.8, "highest_NQR_line_MHz": 3.21}, "S": {"Vzz_1e21_V_per_m2": -16.6, "asymmetry": 0.65, "isotope": "33S", "quadrupole_coupling_size_MHz": 27.9, "highest_NQR_line_MHz": 14.9}, "O1": {"Vzz_1e21_V_per_m2": -11.2, "asymmetry": 0.04, "isotope": "17O", "quadrupole_coupling_size_MHz": 6.95, "highest_NQR_line_MHz": 2.08}, "O2": {"Vzz_1e21_V_per_m2": -11.8, "asymmetry": 0.01, "isotope": "17O", "quadrupole_coupling_size_MHz": 7.29, "highest_NQR_line_MHz": 2.19}, "F1": {"Vzz_1e21_V_per_m2": 15.8, "asymmetry": 0.11}, "F2": {"Vzz_1e21_V_per_m2": 16.6, "asymmetry": 0.08}, "F3": {"Vzz_1e21_V_per_m2": 15.1, "asymmetry": 0.08}, "F4": {"Vzz_1e21_V_per_m2": 15.1, "asymmetry": 0.14}, "F5": {"Vzz_1e21_V_per_m2": 16.1, "asymmetry": 0.11}, "F6": {"Vzz_1e21_V_per_m2": 16.2, "asymmetry": 0.06}}}, "structure": {"cell": {"a": 7.535, "b": 8.099, "c": 13.231, "beta": 123.58}, "sites": [["Ag", "4e", 0.2068, 0.2426, 0.4666], ["Sb", "4e", 0.132, 0.7407, 0.3742], ["S", "4e", 0.5019, 0.575, 0.7259], ["O", "4e", 0.3639, 0.0459, 0.6449], ["O", "4e", 0.4174, 0.0707, 0.1508], ["F", "4e", 0.0789, 0.6925, 0.4958], ["F", "4e", 0.0698, 0.5344, 0.881], ["F", "4e", 0.1588, 0.2008, 0.2479], ["F", "4e", 0.1745, 0.714, 0.7481], ["F", "4e", 0.2005, 0.5146, 0.3747], ["F", "4e", 0.4245, 0.7188, 0.9928]], "relaxed_in": "r²SCAN", "starting_structure": "a calculated one from the Materials Project"}, "ground_state": {"method": "r²SCAN", "program": "dft", "energy_above_hull_meV_per_atom": 1, "magnetic_order": "none"}, "notes_on_the_results": {"notes": ["By Löwdin's projections, Sb's p orbital along the axis of Vzz holds 0.49 electrons, and the two across it 0.49 each on average. These counts move charge from anions to cations, so they compare only between sites with like neighbours, and to about 0.03 electron. In our tests an imbalance of under 0.2 electron followed the gradient poorly.", "The remaining notes are on the crystal's structure and ground state.", "The ground state's band edges weren't searched for again with spin–orbit coupling, so its gap with that may be too wide."]}, "run_times": {"this_property": ["r²SCAN single point with electric field gradients (44 atoms, 60 k-points): 23 s on 16 vCPUs (AMD EPYC).", "r²SCAN single point (44 atoms, 60 k-points): 44 s on 16 vCPUs (AMD EPYC).", "Together these used 18 vCPU-minutes."]}}